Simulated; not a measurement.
{"formula": "BaPdSc2Se4", "space_group": "Cmcm", "property": "spin–orbit splittings at the band edges", "method": {"name": "r²SCAN with spin–orbit coupling", "program": "dft", "known_error": "In our tests on 11 semiconductors with no atom heavier than tellurium, r²SCAN's split-off energies were typically 5% under the measured ones (in Carrier and Wei, arXiv:cond-mat/0403409), while its gaps are usually too narrow, and its spin splittings have had only one test against measurement (Sakano et al., arXiv:1205.3005)."}, "notes": ["The bands, and so the gap, were made self-consistent with spin–orbit coupling, with no atom moved.", "The crystal has an inversion, which with time reversal keeps every level twofold, so no band's spins are split.", "Coordinates of k are in the reciprocal axes of the conventional cell."], "structure": {"cell": {"a": 4.052, "b": 13.58, "c": 13.927}, "sites": [["Ba", "4c", 0, 0.1227, 0.25], ["Pd", "4c", 0, 0.8421, 0.25], ["Sc", "8f", 0, 0.369, 0.0737], ["Se", "4a", 0, 0, 0], ["Se", "4c", 0, 0.4496, 0.25], ["Se", "8f", 0, 0.2639, 0.6009]], "relaxed_in": "r²SCAN", "starting_structure": "a calculated one from the Alexandria database"}, "values": {"r²SCAN_gap_without_the_coupling_eV": 0.56, "r²SCAN_gap_with_the_coupling_eV": 0.54, "valence_top_at": "Γ", "conduction_bottom_at": "near k = (0, 1, 0.17)", "valence_spin_splitting_meV": 0, "valence_spin_splitting_coefficient_α_eV_Å": 0, "conduction_spin_splitting_meV": 0, "conduction_spin_splitting_coefficient_α_eV_Å": 0}, "ground_state": {"method": "r²SCAN", "program": "dft", "energy_above_hull_meV_per_atom": 101, "magnetic_order": "none"}, "notes_on_the_results": {"notes": ["Without the coupling, neither edge is a threefold level that lies clear of the other bands, so no split-off energy is given.", "The remaining notes are on the crystal's structure and ground state.", "At its size, the gap in r²SCAN is typically 20 to 40% too narrow, by our tests, and can be under half the real one."]}, "run_times": {"this_property": ["r²SCAN+SOC single point with band energies (16 atoms, 48 k-points, with a search for the band edges over many further k-points): 26 s on 16 vCPUs (AMD EPYC)."]}}